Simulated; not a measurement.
{"formula": "C5H10N2O", "space_group": "Cc", "property": "orbital make-up of the electronic states", "method": {"name": "r²SCAN+rVV10, with Löwdin's projections of the states", "program": "our DFT code", "known_error": "In our tests on 61 crystals, our DFT code and VASP agreed within 0.05 eV on a centre and 1 point on a share nine times in ten, but another choice of orbitals often changes a share by 10 to 60% of itself, and typically moves a centre by 0.1 eV, or by 0.3 for an early metal's d and 0.7 for a metal's p."}, "notes": ["Our DFT code projects the states on free atoms' orbitals, made orthogonal by Löwdin's method, and our own script averages over energy, so counts and shares are approximate.", "A shell's centre is the mean energy of the middle 80% of its filled states, over all its element's atoms, and its marks are the means around their 10% and 90% points. Its count includes its share of the bonds, so a formally empty shell has one too.", "What a shell has below the lowest energy that is counted, as in the 2s bands of N, O and F, is left out, so its count can be short.", "Energies are from the valence-band top, and states are counted down to −12 eV. A shell may have gaps between its marks, so its centre is a mean and needn't be a level. Weight in a distant band can pull a mark far out, and the centre too.", "The shares of the highest filled and the lowest empty state are means over any states that are degenerate with them. Those within 0.3 eV can differ, since a flatter band nearby can outweigh that state.", "The rest of the states lies in shells that aren't named, such as most elements' outer s, or in no orbital, as between the atoms.", "The remaining notes are on the crystal's structure and ground state.", "In a crystal of molecules, the gap in r²SCAN+rVV10 was typically 35 to 45% narrower than by G₀W₀ in our tests."], "structure": {"cell": {"a": 13.059, "b": 10.871, "c": 4.5, "beta": 104.95}, "sites": [["C", "4a", 0, 0.1261, 0], ["C", "4a", 0.0085, 0.2872, 0.3022], ["C", "4a", 0.0498, 0.3767, 0.5534], ["C", "4a", 0.3113, 0.3346, 0.1589], ["C", "4a", 0.4077, 0.3084, 0.4102], ["H", "4a", 0.0258, 0.043, 0.9113], ["H", "4a", 0.0809, 0.3297, 0.7725], ["H", "4a", 0.1137, 0.433, 0.5083], ["H", "4a", 0.1347, 0.1555, 0.3798], ["H", "4a", 0.2445, 0.3601, 0.2518], ["H", "4a", 0.2466, 0.0236, 0.7505], ["H", "4a", 0.287, 0.2543, 0.0114], ["H", "4a", 0.3122, 0.117, 0.5886], ["H", "4a", 0.326, 0.4103, 0.0156], ["H", "4a", 0.486, 0.0622, 0.0752], ["O", "4a", 0.2445, 0.0678, 0.5572], ["N", "4a", 0.0629, 0.1878, 0.2474], ["N", "4a", 0.4146, 0.2076, 0.6004]], "relaxed_in": "r²SCAN+rVV10", "starting_structure": "a measured one from the Crystallography Open Database"}, "values": {"filled_shells": {"C 2p": {"electrons_per_atom": 2.8, "centre_eV": -5.06, "lower_mark_eV": -8.4, "upper_mark_eV": -1.0}, "H 1s": {"electrons_per_atom": 0.6, "centre_eV": -5.74, "lower_mark_eV": -9.0, "upper_mark_eV": -3.8}, "O 2p": {"electrons_per_atom": 5.0, "centre_eV": -4.26, "lower_mark_eV": -8.0, "upper_mark_eV": -1.9}, "N 2p": {"electrons_per_atom": 3.6, "centre_eV": -4.83, "lower_mark_eV": -9.9, "upper_mark_eV": -1.7}}, "shares_within_0.3_eV_of_the_valence_band_top_percent": {"C 2p": 85, "N 2p": 8, "H 1s": 7, "the rest": 1}, "shares_within_0.3_eV_of_the_conduction_band_bottom_percent": {"C 2p": 46, "N 2p": 26, "H 1s": 14, "the rest": 13}, "shares_of_the_highest_filled_state_percent": {"C 2p": 84, "N 2p": 9, "H 1s": 6, "the rest": 1}, "shares_of_the_lowest_empty_state_percent": {"C 2p": 51, "N 2p": 20, "H 1s": 13, "the rest": 16}}, "ground_state": {"method": "r²SCAN+rVV10", "program": "our DFT code", "energy_above_hull_meV_per_atom": 93, "magnetic_order": "none"}, "notes_on_the_results": {"notes": ["The remaining notes are on the crystal's structure and ground state.", "Its volume ends 8% smaller than in the measured structure from which it began. The calculation leaves out thermal and zero-point expansion."]}, "run_times": {"this_property": ["Our DFT code, r²SCAN+rVV10 single point with density of states (36 atoms, 54 k-points, 637-point k-mesh for the density of states): 75 s on 16 vCPUs (AMD EPYC)."]}}